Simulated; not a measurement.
{"formula": "La5Ru2Ir", "space_group": "I4/mcm", "property": "optical response and colour of a metal", "method": {"name": "r²SCAN", "program": "dft", "known_error": "In our tests on 21 metals, its reflectance near 633 nm missed the measured one by 4 percentage points in the median, but by 19 to 28 in copper, TiN and AuAl₂, and in an earlier test by 38 in VN."}, "notes": ["The spectrum is that of independent particles, without local fields or spin–orbit coupling. The free electrons' damping isn't calculated, but taken as 0.1 eV. The transitions between bands are smeared by 0.1 eV, and their lifetimes, which would smooth peaks and dips, are left out.", "A reflectance is a flat surface's at normal incidence, and the colour is that of its mirror reflection in daylight. They and ε are means over polarisations. The film is free-standing and has that mean ε, and the sunlight is AM1.5G. The sphere is far smaller than the wavelength, and a value for a range is a mean over photon energy. The dip is the lowest clear local minimum from 390 to 750 nm, and its place is only rough.", "r²SCAN misplaces the f levels of La, so the transitions from or to them are unreliable.", "The lowest plasmon is taken as the first energy at which ε₁ rises through zero with an ε₂ under 2, or under 5 if that zero is sharp. The strongest peak of energy loss can lie far higher. Over 8 eV ε₁ often grazes zero, so the plasmon can be many eV wide, and another zero could have counted. Its energy hasn't been tested against measurement."], "structure": {"cell": {"a": 7.7, "c": 14.015}, "sites": [["La", "4c", 0, 0, 0], ["La", "16l", 0.1746, 0.6746, 0.1391], ["Ru", "8h", 0.367, 0.867, 0], ["Ir", "4a", 0, 0, 0.25]], "relaxed_in": "r²SCAN", "starting_structure": "a calculated one from the Alexandria database"}, "values": {"unscreened_plasma_energy_of_free_electrons_eV": 2.65, "least_unscreened_plasma_energy_over_polarisations_eV": 2.49, "polarisation_of_plasmon_and_onset": "along c", "lowest_plasmon_eV": 10.72, "interband_onset_eV": null, "reflectance_percent": {"450 nm": 57, "550 nm": 61, "633 nm": 61, "650 nm": 62}, "permittivity_at_633_nm": {"ε1": -3.9, "ε2": 27}, "dip_in_reflectance": {"wavelength_nm": 390, "reflectance_percent": 55}, "interband_ε2": {"0.5 eV": 79, "0.75 eV": 59, "1 eV": 46, "1.25 eV": 39, "1.5 eV": 36, "2 eV": 26, "3 eV": 17, "5 eV": 6.7}, "plasmonic_quality_−ε1/ε2_at_633_nm": 0.14, "colour_CIELAB": {"L*": 82, "a*": -2, "b*": 3, "C*": 3}, "sunlight_absorbed_by_an_opaque_piece_percent": 37, "daylight_through_a_10_nm_film_percent": 17, "width_of_hyperbolic_range_eV": 0.0, "absorption_of_a_small_sphere_in_water_um2_per_um3": {"400 to 700 nm": 13, "700 to 1350 nm": 3.8}, "mean_interband_ε2_from_800_to_2500_nm": 49}, "ground_state": {"method": "r²SCAN", "program": "dft", "energy_above_hull_meV_per_atom": 67, "magnetic_order": "none"}, "notes_on_the_results": {"notes": ["The free electrons' plasma energy is 2.65 eV (2.5 across c and 2.9 along c). The plasmon is given for light polarised along c, where the crystal conducts best. That polarisation's ε₁ first rises through zero at 1.08 eV, but with an ε₂ of 36 that is too damped to count as a plasmon. The lowest zero that is sharp, or has little loss, is the plasmon at 10.72 eV.", "For light polarised along c, the ε₂ of the transitions between bands is already over 1 at 0.3 eV, the lowest energy that is looked at, so no onset is given. A clear window, in which it stays under 1 just above the plasmon, is looked for only where the plasmon lies under 5 eV.", "At 633 nm, by axis, ε is −6.7 + 27i across c and 1.7 + 27i along c. Depending on the polarisation, it reflects 63% across c and 57% along c, a contrast of 6 points.", "The absorption of a small sphere of it in water has no strong, clear peak between 0.5 and 5 eV, but rises to 70 μm² per μm³ by 5 eV. The sphere's plasmon needs ε₁ near −3.5 and a small ε₂.", "From 1.33 eV to 2.12 eV, ε₁ is negative for one polarisation and positive for another, and that is the widest of several such stretches. But to count as hyperbolic it has to be larger in size than ε₂ in both, and no such range is 0.05 eV wide. Within that stretch it comes nearest at 1.63 eV, where ε is −2.8 + 37i across c and 2.4 + 31i along c."]}, "run_times": {"this_property": ["r²SCAN single point with independent-particle optics (16 atoms, 147 k-points, 370 bands, k·p interpolation between the k-points): 8.1 min on 4 vCPUs (Intel Xeon)."]}}